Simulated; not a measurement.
{"formula": "NaLi3ZnTeO6", "space_group": "C2", "property": "relaxed structure and formation energy", "method": {"name": "r²SCAN", "program": "dft", "known_error": "On oxides and halides in our tests, it missed measured formation enthalpies by 0.07 eV per atom and volumes by 1% on average. Its competing phases and elements may have used any of our builds. Put on one zero, their energies agreed within 0.13 meV per atom in nine of ten, but about one magnetic run in fifty ended in another state."}, "notes": ["A learned potential took the relaxation's first steps, and DFT finished it. No distortion of lower symmetry was looked for, except any that an order of spins or orbitals brings, so the crystal may be unstable against one.", "The values with spin–orbit coupling rest on a further run, with no atom moved. All the others leave it out.", "The hull is built from a list of measured and predicted phases of these elements, in the same method. Most of those were relaxed by a learned potential and then loosely by DFT, which in a few left the potential's cell as it was.", "A label such as Li1 counts that element's sites, in the structure's order.", "Our list of phases has no other structure of this formula, so none was compared.", "The gap in r²SCAN is typically 20 to 30% too narrow, by our tests."], "structure": {"cell": {"a": 5.232, "b": 9.129, "c": 5.312, "beta": 109.96}, "sites": [["Na", "2a", 0, 0, 0], ["Li", "2a", 0, 0.3331, 0], ["Li", "2a", 0, 0.6809, 0], ["Li", "2b", 0, 0.8485, 0.5], ["Zn", "2b", 0, 0.5194, 0.5], ["Te", "2b", 0, 0.1861, 0.5], ["O", "4c", 0.2193, 0.3359, 0.731], ["O", "4c", 0.231, 0.1879, 0.2826], ["O", "4c", 0.2397, 0.037, 0.7182]], "relaxed_in": "r²SCAN", "before_relaxation": {"source": "a calculated one from the Open Quantum Materials Database", "space_group": "C2", "cell": {"a": 5.231, "b": 9.066, "c": 5.242, "beta": 110.27}, "sites": [["Na", "2a", 0, 0, 0], ["Li", "2a", 0, 0.3436, 0], ["Li", "2a", 0, 0.6829, 0], ["Li", "2b", 0, 0.8469, 0.5], ["Zn", "2b", 0, 0.5179, 0.5], ["Te", "2b", 0, 0.184, 0.5], ["O", "4c", 0.2246, 0.334, 0.7371], ["O", "4c", 0.2312, 0.1879, 0.278], ["O", "4c", 0.2424, 0.031, 0.7231]]}}, "values": {"formation_energy_eV_per_atom": -1.822, "energy_above_hull_meV_per_atom": 6, "cohesive_energy_eV_per_atom": 4.04, "band_gap_eV": 3.46, "gap_is_direct": false, "least_direct_gap_eV": 3.6, "density_g_per_cm3": 4.63, "volume_Å3_per_atom": 9.94, "magnetic_order": "none", "formation_energy_with_spin_orbit_eV_per_atom": -1.816, "band_gap_with_spin_orbit_eV": 3.46, "least_direct_gap_with_spin_orbit_eV": 3.6, "dimensions_of_bonding": 3, "is_polar": true, "nearest_neighbours_Å": {"Te–O": 1.93, "Li–O": 2.06, "Zn–O": 2.07, "Na–O": 2.24}, "neighbours": {"Na": "6 O (2 at 2.24, 2 at 2.28 and 2 at 2.33 Å) [NaO₆ octahedron, angles 75 to 97°]", "Li1": "6 O (2 at 2.06, 2 at 2.12 and 2 at 2.48 Å) [LiO₆ octahedron, uneven bonds, angles 80 to 100°]", "Li2": "6 O (2 at 2.10, 2 at 2.18 and 2 at 2.38 Å) [LiO₆ octahedron, uneven bonds, angles 79 to 103°]", "Li3": "6 O (2 at 2.09 and 4 at 2.21 Å) [LiO₆ octahedron, angles 78 to 97°]", "Zn": "6 O (2 at 2.07, 2 at 2.14 and 2 at 2.16 Å) [ZnO₆ octahedron, angles 78 to 97°]", "Te": "6 O (2 at 1.93 and 4 at 1.94 Å) [TeO₆ octahedron]", "O1": "1 Te at 1.93 Å, 3 Li (1 at 2.12, 1 at 2.18 and 1 at 2.21 Å), 1 Zn at 2.16 Å and 1 Na at 2.24 Å", "O2 and O3": "1 Te at 1.94 Å, 3 Li (2 at 2.06 to 2.21 and 1 at 2.38 to 2.48 Å), 1 Zn at 2.07 to 2.14 Å and 1 Na at 2.28 to 2.33 Å"}, "shortest_distances_of_other_pairs_Å": {"Na–Li": 2.91, "Li–Li": 2.96, "Li–Zn": 3.0, "Na–Zn": 3.03}, "lowest_mixture_of_other_formulas": [{"formula": "Li4ZnTeO6", "space_group": "C2", "share_of_atoms": 0.75, "formation_energy_eV_per_atom": -1.871, "structure_is_from": "OQMD"}, {"formula": "Na4ZnTeO6", "space_group": "C2", "share_of_atoms": 0.25, "formation_energy_eV_per_atom": -1.699, "structure_is_from": "OQMD"}], "energy_above_that_mixture_meV_per_atom": 6}, "notes_on_the_results": {"notes": ["Through its 6 O, Na shares edges with 8 Li, 2 Zn and 2 Te, and corners with 2 Li, 2 Zn and 2 Te. Through their 6 O, Li1 and Li2 each share edges with 3 Na, 5 Li, 2 Zn and 2 Te, and corners with 2 Li (Li–O–Li 167 to 172°), 2 Zn and 2 Te. Through its 6 O, Li3 shares edges with 2 Na, 4 Li, 3 Zn and 3 Te, and corners with 2 Na and 4 Li (Li–O–Li 167 to 172°). Through its 6 O, Zn shares edges with 2 Na, 7 Li and 3 Te, and corners with 2 Na and 4 Li. Through its 6 O, Te shares edges with 2 Na, 7 Li and 3 Zn, and corners with 2 Na and 4 Li.", "The formation energy is relative to bcc Na, bcc Li, hcp Zn, trigonal Te and O₂ molecules.", "No moments survive from a start with parallel spins.", "The band gap is indirect, from the zone-boundary point k = (0, 0, 0.5) to Γ. The least direct gap lies at Γ. Here k is in the reciprocal axes of the conventional cell."]}, "run_times": {"relaxation_and_ground_state": ["The learned potential PET-MAD, first guess at the structure, which DFT may not use (12 atoms): 19 s on 4 vCPUs (AMD EPYC).", "r²SCAN single point, 3 runs (12 atoms): from 5 s (60 k-points) to 20 s (100 k-points, spin-polarised) on 4 vCPUs (Intel Xeon), summing to 44 s.", "r²SCAN relaxation (12 atoms, 100 k-points, 5 steps): 35 s on 16 vCPUs (Intel Xeon).", "r²SCAN single point with band energies (12 atoms, 100 k-points, bands at 150 k-points): 12 s on 16 vCPUs (Intel Xeon).", "r²SCAN single point with band energies (12 atoms, 100 k-points, bands at 26 k-points): 9 s on 4 vCPUs (Intel Xeon).", "r²SCAN+SOC single point with band energies (12 atoms, 60 k-points, bands at 12 k-points): 6 s on 16 vCPUs (Intel Xeon).", "Together these used 19 vCPU-minutes."]}}